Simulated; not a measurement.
{"material": "amorphous ZrSiO₄", "defect": "Fe in place of Si", "method": "These results are calculated by density functional theory, in the hybrid HSE06 unless a key names another functional. The film is modelled by 6 periodic cells, with no surface, which were chosen from 8 for a low energy, a wide gap and few dangling bonds. First the learned potential PET-MAD-S 1.6 quenched them from the melt at about 70 K/ps, with springs to keep hot anions from pairing. r²SCAN then aged each by keeping whichever of over 100 local disturbances lowered it, and r²SCAN+rVV10 relaxed it to zero stress. Plain r²SCAN then relaxed its atoms once more. Each site is a random Si atom of a cell. The film only relaxes about the defect, and isn't melted or annealed with it, so an impurity that was there during growth may be bonded otherwise. Our plane-wave PAW DFT code relaxed each charge at fixed volume and spin, first in r²SCAN (500 eV) from distorted starts and from the neighbouring charges' structures, and then in HSE06 (450 eV) from the best of those, and at some sites also from the bond that two holes make in the cell with nothing added, at Γ. Spin–orbit coupling and zero-point motion are left out. Charged cells have Kumagai and Oba's correction, and vertical levels that of Gake et al., both in our own code, with the film's dielectric constants from perturbation theory in r²SCAN, at Γ in one to three of its cells. A carrier that is trapped away from the defect gets a point charge of its own, even in a neutral cell. Where such a neutral has one pair and no spin, the defect's point charge is shifted by the dipole of the ions' moves. With a distant carrier the correction is rough, and can be off by more than the error stated below.", "known_error": "In our tests, mostly on vacancies, H and main-group guests in oxides and nitrides, a site's thermodynamic level in HSE06 moved by 0.05 eV in VASP at the same structures (root mean square), by 0.2 in a cell four times as large, and by 0.2 with 60% more starts, which moved a mean of six sites by 0.1. Most hardly moved, and a few by 1 eV or more. Those starts moved HSE06's vertical levels by 0.4 eV, and formation energies in both HSE06 and r²SCAN by 0.2, apart from two sites in Si₃N₄. Where we compared them, HSE06's gaps of such cells lay from about 1.5 eV under measured ones (SiO₂ and AlN) to about 1 over (Nb₂O₅), so whether a level near an edge is in a real film's gap isn't settled.", "check_against_measurements": "In HSE06, eleven vertical levels in amorphous oxides were 0.9 eV from measured absorption, photoemission and detrapping energies (root mean square), which misses our bar of 0.6, though an absorption also has the attraction that these leave out. The error in a change was 1.2 eV, against 2.1 for predicting none. HSE06's thermodynamic levels in two silicate glasses failed against redox potentials in melts: under 80% of pairs were in order, and changes were worse than predicting none. A melt compensates each charge and these cells don't, and the errors follow the defect's charge, by about 1 eV for each unit.", "definitions": "A level is the Fermi level at which two relaxed charges are equal in energy, whatever barrier lies between them. A vertical level keeps the atoms of its first charge, and has no attraction between electron and hole. Each method's edges are its own highest filled and lowest empty levels of the same cell with nothing added. They can be tail states, and they and the film's own traps can lie on the miscoordinated atoms that a fast quench leaves. U is the level at which a charge gains an electron less that at which it loses one. It is given only at sites where every carrier is on or beside the defect, and the spin on the Fe changes in both steps with no bond between anions made or broken, so its mean needn't be the difference of the mean levels. A carrier counts as spread if under about half of it lies in a sphere of 15 atoms' volume. So small a cell can't hold a shallow, hydrogen-like state. A state with no unpaired electron is spin-restricted. Each method has its own state of each charge, which is the lowest that it found before any correction, except that one with a spread carrier has to be 0.7 eV lower to count, and one with a carrier trapped elsewhere 0.5 eV. Charges that weren't tried can be lower, as the film itself can trap further carriers. A bond is any contact within 0.45 Å of the covalent radii's sum that no third atom bridges at over 80°. But two cations, or two anions, that have two N or O neighbours in common count as bonded only if they share a filled orbital near the gap. Formation energies have the Fermi level at the method's own valence edge, and exchange atoms with bcc Fe and Si. They leave out what the glass itself gained, where undoing the defect shows a gain. If the Fe held all the change, its formal valence would be the charge plus 4.", "charges_tried": ["+1", "0", "−1", "−2", "−3"], "sites": 6, "levels": [{"charges": "+1/0", "above_valence_edge_in_hse06_ev": null, "below_conduction_edge_in_hse06_ev": null, "above_valence_edge_by_site_in_hse06_ev": [1.1, null, 0.8, 1.83, null, null], "above_valence_edge_where_all_carriers_are_on_or_beside_the_defect_in_hse06_ev": null, "above_valence_edge_in_r2scan_ev": null, "notes_on_hse06": ["At 3 of the 6 sites there is no value, as at charge +1 two holes may do better in the bond that they make in the cell with nothing added, which the search didn't settle.", "At 1 of the 6 sites a carrier lies mainly on the film's atoms beyond the defect's first neighbours at charge +1, in a trap that the film has anyway or that the defect made.", "At 1 of the 6 sites the spin changes on the atoms beside the Fe, and hardly on the Fe itself."]}, {"charges": "0/−1", "above_valence_edge_in_hse06_ev": {"mean": 1.44, "standard_deviation": 0.31, "sites": 6}, "below_conduction_edge_in_hse06_ev": {"mean": 4.12, "standard_deviation": 0.37, "sites": 6}, "above_valence_edge_by_site_in_hse06_ev": [1.72, 1.71, 0.93, 1.56, 1.54, 1.21], "above_valence_edge_in_r2scan_ev": {"mean": 1.2, "standard_deviation": 0.38, "sites": 6}, "notes_on_hse06": ["At 2 of the 6 sites the spin changes on the atoms beside the Fe, and hardly on the Fe itself."]}, {"charges": "−1/−2", "above_valence_edge_in_hse06_ev": {"mean": 3.73, "standard_deviation": 0.34, "sites": 6}, "below_conduction_edge_in_hse06_ev": {"mean": 1.84, "standard_deviation": 0.27, "sites": 6}, "above_valence_edge_by_site_in_hse06_ev": [3.41, 3.7, 4.02, 3.26, 3.87, 4.11], "above_valence_edge_in_r2scan_ev": {"mean": 3.16, "standard_deviation": 0.37, "sites": 6}}, {"charges": "−2/−3", "above_valence_edge_in_hse06_ev": {"mean": 5.49, "standard_deviation": 0.2, "sites": 6}, "below_conduction_edge_in_hse06_ev": {"mean": 0.08, "standard_deviation": 0.27, "sites": 6}, "above_valence_edge_by_site_in_hse06_ev": [5.42, 5.56, 5.83, 5.54, 5.26, 5.34], "above_valence_edge_where_all_carriers_are_on_or_beside_the_defect_in_hse06_ev": {"mean": 5.48, "standard_deviation": 0.09, "sites": 2}, "above_valence_edge_in_r2scan_ev": {"mean": 4.64, "standard_deviation": 0.38, "sites": 6}, "notes_on_hse06": ["At 4 of the 6 sites a carrier lies mainly on the film's atoms beyond the defect's first neighbours at charge −3, in a trap that the film has anyway or that the defect made.", "At 3 of the 6 sites it lies above the conduction edge, so charge −3 is at best metastable."]}, {"charges": "+1/−1", "above_valence_edge_in_hse06_ev": null, "below_conduction_edge_in_hse06_ev": null, "above_valence_edge_by_site_in_hse06_ev": [1.41, null, 0.86, 1.69, null, null], "above_valence_edge_where_all_carriers_are_on_or_beside_the_defect_in_hse06_ev": null, "above_valence_edge_in_r2scan_ev": null, "notes_on_hse06": ["At 3 of the 6 sites there is no value, as at charge +1 two holes may do better in the bond that they make in the cell with nothing added, which the search didn't settle.", "At 1 of the 6 sites a carrier lies mainly on the film's atoms beyond the defect's first neighbours at charge +1, in a trap that the film has anyway or that the defect made."]}], "vertical_levels": [{"from_charge": "+1", "to_charge": "0", "above_valence_edge_in_hse06_ev": null, "below_conduction_edge_in_hse06_ev": null, "above_valence_edge_by_site_in_hse06_ev": [2.41, null, null, 3.78, null, null], "notes_on_hse06": ["At 4 of the 6 sites there is no value, as a carrier lay away from the defect, the orbital nearest the gap wasn't the defect's, the changed state wasn't found on it, a calculation failed, or a relaxed state is in doubt. Any mean leaves such sites out."]}, {"from_charge": "0", "to_charge": "+1", "above_valence_edge_in_hse06_ev": {"mean": -0.2, "standard_deviation": 0.28, "sites": 2}, "below_conduction_edge_in_hse06_ev": {"mean": 5.87, "standard_deviation": 0.3, "sites": 2}, "above_valence_edge_by_site_in_hse06_ev": [0.0, null, null, null, null, -0.4], "notes_on_hse06": ["At 2 of the 6 sites it lies within the valence band.", "At 4 of the 6 sites there is no value, as a carrier lay away from the defect, the orbital nearest the gap wasn't the defect's, the changed state wasn't found on it, a calculation failed, or a relaxed state is in doubt. Any mean leaves such sites out."]}, {"from_charge": "0", "to_charge": "−1", "above_valence_edge_in_hse06_ev": {"mean": 3.05, "standard_deviation": 0.29, "sites": 6}, "below_conduction_edge_in_hse06_ev": {"mean": 2.52, "standard_deviation": 0.36, "sites": 6}, "above_valence_edge_by_site_in_hse06_ev": [3.29, 3.26, 2.55, 3.27, 2.99, 2.95]}, {"from_charge": "−1", "to_charge": "0", "above_valence_edge_in_hse06_ev": {"mean": 0.36, "standard_deviation": 0.14, "sites": 4}, "below_conduction_edge_in_hse06_ev": {"mean": 5.17, "standard_deviation": 0.08, "sites": 4}, "above_valence_edge_by_site_in_hse06_ev": [0.53, 0.38, null, 0.19, 0.34, null], "notes_on_hse06": ["At 2 of the 6 sites there is no value, as a carrier lay away from the defect, the orbital nearest the gap wasn't the defect's, the changed state wasn't found on it, or a calculation failed. Any mean leaves such sites out."]}, {"from_charge": "−1", "to_charge": "−2", "above_valence_edge_in_hse06_ev": {"mean": 5.15, "standard_deviation": 0.14, "sites": 5}, "below_conduction_edge_in_hse06_ev": {"mean": 0.4, "standard_deviation": 0.15, "sites": 5}, "above_valence_edge_by_site_in_hse06_ev": [null, 4.95, 5.22, 5.15, 5.11, 5.32], "notes_on_hse06": ["At 1 of the 6 sites there is no value, as a carrier lay away from the defect, the orbital nearest the gap wasn't the defect's, the changed state wasn't found on it, or a calculation failed. Any mean leaves such sites out."]}, {"from_charge": "−2", "to_charge": "−1", "above_valence_edge_in_hse06_ev": {"mean": 2.46, "standard_deviation": 0.36, "sites": 6}, "below_conduction_edge_in_hse06_ev": {"mean": 3.11, "standard_deviation": 0.29, "sites": 6}, "above_valence_edge_by_site_in_hse06_ev": [2.14, 2.45, 2.76, 1.97, 2.54, 2.9]}, {"from_charge": "−3", "to_charge": "−2", "above_valence_edge_in_hse06_ev": {"mean": 3.96, "standard_deviation": 0.47, "sites": 2}, "below_conduction_edge_in_hse06_ev": {"mean": 1.54, "standard_deviation": 0.7, "sites": 2}, "above_valence_edge_by_site_in_hse06_ev": [3.62, null, null, 4.3, null, null], "notes_on_hse06": ["At 4 of the 6 sites there is no value, as a carrier lay away from the defect, the orbital nearest the gap wasn't the defect's, the changed state wasn't found on it, or a calculation failed. Any mean leaves such sites out."]}], "u_by_charge_in_hse06_ev": {"0": null, "−1": {"mean": 2.23, "standard_deviation": 0.52, "sites": 4}, "−2": {"mean": 2.14, "standard_deviation": 0.19, "sites": 2}}, "states_in_hse06": [{"charge": "+1", "sites_by_where_its_carriers_lie": null, "sites_where_it_is_the_lowest_of_the_charges_tried_somewhere_in_the_gap": 3, "sites_where_the_lowest_charge_is_unknown_as_one_has_no_energy": 3, "sites_by_unpaired_electrons": null, "sites_by_element_with_most_spin": null, "sites_with_a_new_bond_between_anions": null, "spin_on_the_added_Fe_where_the_state_has_unpaired_electrons": null, "bonds_of_the_added_Fe": null, "formation_energy_in_r2scan_ev": null}, {"charge": "0", "sites_by_where_its_carriers_lie": {"on or beside the defect": 6}, "sites_where_it_is_the_lowest_of_the_charges_tried_somewhere_in_the_gap": 2, "sites_where_the_lowest_charge_is_unknown_as_one_has_no_energy": 3, "sites_by_unpaired_electrons": {"4": 5, "6": 1}, "sites_by_element_with_most_spin": {"Fe": 6}, "spin_on_the_added_Fe_where_the_state_has_unpaired_electrons": {"mean": 3.71, "standard_deviation": 0.41, "sites": 6}, "bonds_of_the_added_Fe": {"O": {"mean_number": 4.2, "mean_length_angstrom": 1.82}}, "formation_energy_in_r2scan_ev": {"mean": 5.51, "standard_deviation": 0.44, "sites": 6}}, {"charge": "−1", "sites_by_where_its_carriers_lie": {"on or beside the defect": 6}, "sites_where_it_is_the_lowest_of_the_charges_tried_somewhere_in_the_gap": 3, "sites_where_the_lowest_charge_is_unknown_as_one_has_no_energy": 3, "sites_by_unpaired_electrons": {"5": 6}, "sites_by_element_with_most_spin": {"Fe": 6}, "spin_on_the_added_Fe_where_the_state_has_unpaired_electrons": {"mean": 4.22, "standard_deviation": 0.02, "sites": 6}, "bonds_of_the_added_Fe": {"O": {"mean_number": 4.2, "mean_length_angstrom": 1.88}}, "formation_energy_in_r2scan_ev": {"mean": 6.71, "standard_deviation": 0.59, "sites": 6}}, {"charge": "−2", "sites_by_where_its_carriers_lie": {"on or beside the defect": 6}, "sites_where_it_is_the_lowest_of_the_charges_tried_somewhere_in_the_gap": 3, "sites_where_the_lowest_charge_is_unknown_as_one_has_no_energy": 3, "sites_by_unpaired_electrons": {"4": 6}, "sites_by_element_with_most_spin": {"Fe": 6}, "spin_on_the_added_Fe_where_the_state_has_unpaired_electrons": {"mean": 3.67, "standard_deviation": 0.02, "sites": 6}, "bonds_of_the_added_Fe": {"O": {"mean_number": 4.0, "mean_length_angstrom": 1.99}}, "formation_energy_in_r2scan_ev": {"mean": 9.86, "standard_deviation": 0.4, "sites": 6}}, {"charge": "−3", "sites_by_where_its_carriers_lie": {"some trapped elsewhere in the film": 4, "on or beside the defect": 2}, "sites_where_it_is_the_lowest_of_the_charges_tried_somewhere_in_the_gap": 1, "sites_where_the_lowest_charge_is_unknown_as_one_has_no_energy": 3, "sites_by_unpaired_electrons": {"3": 4, "5": 2}, "sites_by_element_with_most_spin": {"Fe": 6}, "the_guests_spin_and_bonds_are_of": "the 2 of these sites with no carrier elsewhere", "spin_on_the_added_Fe_where_the_state_has_unpaired_electrons": {"mean": 3.31, "standard_deviation": 0.01, "sites": 2}, "bonds_of_the_added_Fe": {"O": {"mean_number": 3.0, "mean_length_angstrom": 1.95}, "Zr": {"mean_number": 0.5, "mean_length_angstrom": 3.12}}, "formation_energy_in_r2scan_ev": {"mean": 14.51, "standard_deviation": 0.41, "sites": 6}}], "film": {"cells": 6, "atoms_in_a_cell": {"O": 72, "Si": 18, "Zr": 18}, "atoms_of_all_its_cells_by_number_of_bonds_in_r2scan": {"O": {"2": 202, "3": 216, "4": 14}, "Si": {"4": 105, "5": 3}, "Zr": {"5": 14, "6": 57, "7": 35, "8": 2}}, "density_in_r2scan_rvv10_g_per_cm3": 3.78, "static_dielectric_constant_in_r2scan": 10.42, "electronic_dielectric_constant_in_r2scan": 3.32, "gap_in_hse06_ev": 5.57, "gap_in_r2scan_ev": 4.33, "cells_found_to_trap_one_hole_stably_with_nothing_added_in_hse06": "6 of 6", "level_of_that_hole_above_valence_edge_in_hse06_ev": {"mean": 0.85, "standard_deviation": 0.1, "sites": 6}, "cells_found_to_trap_one_electron_stably_with_nothing_added_in_hse06": "6 of 6", "level_of_that_electron_above_valence_edge_in_hse06_ev": {"mean": 5.01, "standard_deviation": 0.16, "sites": 6}}, "run_times": ["a batch of r²SCAN relaxations in our DFT code, 152 runs (108 atoms): 12 to 1,130 s each on 16 vCPUs (AMD EPYC).", "a batch of HSE06 relaxations in our DFT code, 57 runs (108 atoms): 43 to 2,965 s each on 16 vCPUs (AMD EPYC, Intel Xeon).", "a batch of HSE06 single points in our DFT code, 6 runs (108 atoms): 247 to 525 s each on 16 vCPUs (AMD EPYC).", "a further HSE06 relaxation in our DFT code (108 atoms): 144 s on 16 vCPUs (Intel Xeon).", "a further HSE06 relaxation in our DFT code, 2 runs (108 atoms): 351 to 617 s each on 8 vCPUs (Intel Xeon).", "a further r²SCAN relaxation in our DFT code (108 atoms): 90 s on 16 vCPUs (Intel Xeon)."]}